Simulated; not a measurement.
{"formula": "InSn2Br5", "space_group": "I4/mcm", "property": "electric field gradients and quadrupole couplings", "method": {"name": "r²SCAN+rVV10", "program": "dft", "known_error": "In our tests on 74 crystals, 83 quadrupole couplings of various elements lay typically 10% from the measured ones, and within 25% four times in five, though small ones can be far off."}, "notes": ["The gradients are for atoms at rest. Vzz is the tensor's principal value of largest size. A coupling is the size of eQVzz/h, for the isotope's tabulated quadrupole moment Q (Stone, IAEA, INDC(NDS)-0833, 2021). A site's number counts its element's sites in the structure's order.", "Spin–orbit coupling is left out, which can move the gradients at and beside In and Sn. In our tests it moved some heavy elements' by next to nothing, and Bi's in Bi₂Se₃ by over half.", "The remaining notes are on the crystal's structure and ground state.", "The gap of a halide in r²SCAN+rVV10 is typically 25 to 35% too narrow, by our tests."], "values": {"sites": {"In": {"Vzz_1e21_V_per_m2": 0.58, "asymmetry": 0.0, "isotope": "115In", "quadrupole_coupling_size_MHz": 10.9, "highest_NQR_line_MHz": 1.82}, "Sn": {"Vzz_1e21_V_per_m2": 11.1, "asymmetry": 0.71}, "Br1": {"Vzz_1e21_V_per_m2": -18.1, "asymmetry": 0.0, "Vzz_axis": "along c", "isotope": "79Br", "quadrupole_coupling_size_MHz": 135, "highest_NQR_line_MHz": 67.4}, "Br2": {"Vzz_1e21_V_per_m2": 14.7, "asymmetry": 0.13, "Vzz_axis": "towards a neighbouring Sn", "isotope": "79Br", "quadrupole_coupling_size_MHz": 110, "highest_NQR_line_MHz": 55.0}}}, "structure": {"cell": {"a": 8.277, "c": 14.22}, "sites": [["In", "4a", 0, 0, 0.25], ["Sn", "8h", 0.1742, 0.6742, 0], ["Br", "4c", 0, 0, 0], ["Br", "16l", 0.1605, 0.6605, 0.3602]], "relaxed_in": "r²SCAN+rVV10", "starting_structure": "a calculated one from the Materials Project"}, "ground_state": {"method": "r²SCAN+rVV10", "program": "dft", "energy_above_hull_meV_per_atom": 0, "magnetic_order": "none"}, "notes_on_the_results": {"notes": ["By Löwdin's projections, Br1's p orbital along the axis of Vzz holds 1.88 electrons, and the two across it 1.72 each on average; Br2's p orbital along the axis of Vzz holds 1.68 electrons, and the two across it 1.83 each on average. These counts move charge from anions to cations, so they compare only between sites with like neighbours, and to about 0.03 electron. In our tests an imbalance of under 0.2 electron followed the gradient poorly."]}, "run_times": {"this_property": ["r²SCAN+rVV10 single point with electric field gradients (16 atoms, 75 k-points): 29 s on 4 vCPUs (AMD EPYC).", "r²SCAN+rVV10 single point (16 atoms, 75 k-points): 35 s on 4 vCPUs (AMD EPYC).", "Together these used 4.3 vCPU-minutes."]}}